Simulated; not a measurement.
{"formula": "MgB12C2", "space_group": "Imma", "property": "point defect", "of": {"defect": "C vacancy"}, "method": {"name": "HSE06 supercell at one k-point, with the atoms held where r²SCAN left them after a search in PBEsol, and corrected for its size", "program": "VASP 6.6.1, with our DFT code for the band gap and the permittivities, and pydefect 0.10.1 for the correction"}, "notes": ["Charges from +2 to −4 were calculated, in a supercell of 120 atoms whose images lie 9.7 Å apart. There, at one mean-value k-point, away from Γ, VASP relaxed 21 defect structures with PBEsol, and then, with r²SCAN, the best at each charge that the defect held. A relaxation stops, often at its first step in the second functional, once it is predicted to gain under 4 meV more in the first or 8 meV in the second, and that gain is counted. One that runs out of steps may have up to 50 meV left. The size correction (after Kumagai and Oba) uses a static permittivity of 10.1 to 14.4 by axis.", "The remaining notes are on the crystal's structure and ground state.", "The gap in r²SCAN is typically 20 to 30% too narrow, by our tests."], "caution": "Some of these results are doubtful; see the notes after them.", "values": {"host_band_gap_eV": 2.94, "stable_charges": [2, 1, 0, -1, -2], "transition_levels": [{"charges": "+2/+1", "above_valence_band_eV": 0.25, "below_conduction_band_eV": 2.69}, {"charges": "+1/0", "above_valence_band_eV": 0.71, "below_conduction_band_eV": 2.23}, {"charges": "0/-1", "above_valence_band_eV": 1.59, "below_conduction_band_eV": 1.35}, {"charges": "-1/-2", "above_valence_band_eV": 2.23, "below_conduction_band_eV": 0.71}]}, "structure": {"cell": {"a": 5.603, "b": 9.802, "c": 7.916}, "sites": [["Mg", "4e", 0, 0.25, 0.1379], ["B", "8h", 0, 0.0936, 0.6814], ["B", "8h", 0, 0.1671, 0.4794], ["B", "16j", 0.1615, 0.0641, 0.3396], ["B", "16j", 0.2396, 0.085, 0.948], ["C", "8h", 0, 0.1619, 0.871]], "relaxed_in": "r²SCAN", "starting_structure": "a calculated one from the Materials Project"}, "ground_state": {"method": "r²SCAN", "program": "our DFT code", "energy_above_hull_meV_per_atom": 0, "magnetic_order": "none"}, "notes_on_the_results": {"notes": ["VASP then ran HSE06 on five of the defect's structures and on the perfect cell, with the atoms held. Those are the states that were stable in r²SCAN or might become so, and the hybrid hasn't tested any other charge. The valence-band top is the perfect cell's highest level, moved by r²SCAN's step from its k-point to the true top, and the gap of 2.9 eV is HSE06's by our DFT code.", "As the Fermi level rises through the gap, the defect's charge goes from +2 to +1, then 0, then −1, then −2. (+2/+1) lies 0.25 eV above the valence-band top and 2.69 eV below the conduction-band bottom. (+1/0) lies 0.71 eV above the valence-band top and 2.23 eV below the conduction-band bottom. (0/−1) lies 1.59 eV above the valence-band top and 1.35 eV below the conduction-band bottom. (−1/−2) lies 2.23 eV above the valence-band top and 0.71 eV below the conduction-band bottom.", "Counting from the valence-band top, the study from r²SCAN's energies, in the same gap, has (+2/+1) at 0.40 eV; (+1/0) at 0.89 eV; (0/−1) at 1.65 eV; (−1/−2) at 2.35 eV. Not all of that study's levels are settled.", "At a charge of 0, one B atom nearby moves 2.0 Å, into the empty site, and then has 1 C at 1.60 Å and 2 B at 1.67 to 1.72 Å. At a charge of −1, with one unpaired electron and 57% of the atoms' spin on three B, one B atom nearby moves 2.0 Å, into the empty site, and then has 1 C at 1.61 Å and 2 B at 1.66 to 1.72 Å. At a charge of +1, with one unpaired electron and 45% of the atoms' spin on three B, one B atom nearby moves 2.0 Å, into the empty site, and then has 1 C at 1.59 Å and 2 B at 1.67 to 1.72 Å. At a charge of −2, one B atom nearby moves 2.0 Å, into the empty site, and then has 1 C at 1.61 Å and 2 B at 1.65 to 1.72 Å. At a charge of +2, one B atom nearby moves 2.0 Å, into the empty site, and then has 1 C at 1.59 Å and 2 B at 1.67 to 1.72 Å.", "That near the valence-band top, and at so high a charge, (+2/+1) may not lie in the gap at all, given the error of the correction for the cell's size.", "At a charge of 0, −1, +1, −2 and +2 it has in effect become B on C's site beside a vacancy of B. No barrier to that change was calculated, so a plain vacancy may persist, with other levels. Only the nearest neighbours are listed, so longer bonds may be left out.", "HSE06 often makes so wide a gap too narrow, by a few tenths of an eV or, in the widest, by over 2 eV, so levels may lie further from one edge or both than is given, and one just inside the true gap may be missed."], "on_the_method": {"known_error": "This sort of defect wasn't checked systematically, but donors' levels deeper than 0.1 eV were 0.3 eV from measured ones on average, and anion vacancies' 0.5 eV."}}, "run_times": {"this_property": ["Our DFT code, r²SCAN single point (30 atoms, 45 k-points): 6 s on 4 vCPUs (AMD EPYC).", "Our DFT code, HSE06 single point with band energies (30 atoms, 45 k-points, bands at 8 k-points): 70 s on 16 vCPUs (AMD EPYC).", "Our DFT code, r²SCAN single point with band energies (30 atoms, 75 k-points, bands at 4 k-points): 7 s on 4 vCPUs (AMD EPYC).", "Our DFT code, r²SCAN DFPT Γ-point phonons, permittivity and Born charges with their ground state (30 atoms, 75 k-points, further k-points of its own for the field's response): 52 s on 16 vCPUs (AMD EPYC).", "pydefect, finite-size charge corrections, 27 runs: 2 to 4 s each on 4 vCPUs, summing to 72 s.", "Its runs, timed or not, include those on the perfect crystal, and the semilocal search for the defect's structures."]}}